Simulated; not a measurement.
{"title": "On LaF₃(0001), one La atom takes 2 OH in exchange for the surface's halide", "sort": "ligand exchange", "process": "A model of a step in thermal atomic layer etching. Materials and reagents are varied systematically, so this pair needn't be a known or workable etch.", "surface": "LaF₃(0001). The reacting atom is one of the top La atoms, chosen for its low coordination. It starts with 9 F as neighbours, of which no F is terminal.", "notation": "Each energy is that of its equation's right side less the left, so it's negative where energy is released. What isn't in square brackets is a gas.", "series": [{"series": "On fluorides and fluorinated surfaces, a metal atom takes 2 OH in exchange for the surface's halide", "what_changes": "the surface", "here": "LaF₃(0001)"}, {"series": "On LaF₃(0001), one La atom takes 2 of an anionic ligand in exchange for the surface's halide", "what_changes": "the ligand", "here": "OH"}, {"series": "On LaF₃(0001), one La atom takes one OH after another", "what_changes": "their number", "here": 2}], "method": {"slab": "The slab was cut from the crystal, at r²SCAN+rVV10's lattice, as a stoichiometric and nonpolar one whose ending the learned potential PET-MAD chose. Both its sides were relaxed in r²SCAN+rVV10 before its lowest atoms were held. For this record DFT relaxed all but the 24 held atoms of the slab's 108 (La₂₇F₈₁), in a periodic cell of 12.39 by 12.39 Å at 60° (1.33 nm²) that is 30 Å high.", "dft": "Plane-wave PAW DFT in our DFT code, with a cutoff of 570 eV (around which the plane waves fade out), the Γ point alone, Gaussian smearing of 0.02 eV and a dipole correction. Each gas is one molecule in a box, at the same cutoff. Structures were converged on r²SCAN+rVV10's own forces, to 0.03 eV/Å unless a doubt says otherwise, by our optimiser, in which a learned potential only chooses the next point. Each energy is then a single point with a search for lower electronic states, magnetic ones included. The values in HSE06-D3(BJ), rev-vdW-DF2, RPBE and ωB97M-V are such single points on r²SCAN+rVV10's structures, and not those methods' own minima or saddles. RPBE has no dispersion term, so can put a state that dispersion binds, as it does a large adsorbed molecule, far too high.", "search": "Each changed surface was searched with the potential PET-MAD-S 1.6, learned from r²SCAN without spin, with D3(BJ) added, in 144 to 480 relaxations from random starts, short hot dynamics, ligands placed anew and hops of anions. Only forms in which every ligand is whole and bonded to the reacting atom, and no other metal atom has moved by over 1.6 Å, were counted. Those counts include a deeper search, from new starts and with more moves of anions, for the surface with 2 OH on its La atom and 2 F fewer and the surface without its La atom and 3 F. The vacancy was also searched without the limit on moves, which gained 0.1 eV at most. Molecules' shapes and spins were searched with the learned potential OrbMol-v2. DFT relaxed the lowest one or few of each, and its own lowest is given. A lower form may exist.", "crystal": "The bulk crystal is LaF₃ in the space group P-3c1, relaxed in r²SCAN+rVV10, with a 4×4×3 mesh of k-points."}, "known_errors": ["This sort missed our check against the temperatures at which chlorosilanes and TiCl₄ begin to etch fluoride powders, which tests only an order. Over 17 cases, the energy of an atom's whole removal from one flat face in r²SCAN+rVV10 put 28 of 38 like pairs (74%) in the measured order, where the mark was 75% and chance gives 50%. Those cases rest on seven slabs, and no other ligand or sort of surface was tested.", "A search with twice the effort and another seed led DFT to a form of one of the changed surfaces over 0.1 eV lower in 11 of 46 repeated cases (by up to 1.33 eV). Those repeats were made without any deeper search. On halides, slabs with 1.5 to 2.1 times the atoms changed 12 cases' energies by 0.076 eV on average (2.1% of their mean size), and by at most 0.22. VASP, on the same structures and where it found the same total moments, changed 26 cases' energies by 0.035 eV on average (1.3% of their mean size), and by at most 0.18. A finer k-mesh changed 24 cases' energies by 0.007 eV on average (0.2% of their mean size), and by at most 0.08.", "With two or more ligands on the atom, one search alone can miss a far lower form. ", "Molecules and crystals passed our check of the changes between like cases, against measured or tabulated enthalpies, which include the vibrations that these energies lack. r²SCAN+rVV10's mean errors, with their shares of the enthalpies' mean size, were 0.17 eV (5%) for 19 sublimations of halides, 0.10 eV (9%) for 13 gaseous dimers and adducts, 0.31 eV (33%) for 9 gas reactions that each exchange two to four F for Cl (half of it from InF₃ alone) and 0.33 eV (35%) for 4 reactions that form gaseous acetylacetonates. In the first two groups its values mostly lie above the enthalpies. On r²SCAN+rVV10's structures the four shares were 4, 8, 50 and 52% in HSE06-D3(BJ); 11, 10, 39 and 46% in rev-vdW-DF2; 43, 42, 41 and 53% in RPBE; 4, 5, 35 and 24% in ωB97M-V.", "Energies are electronic ones, extrapolated to no smearing, with no zero-point, thermal or entropy terms and no spin–orbit coupling. They hold for this slab and coverage, and the slab's size wasn't varied for this case.", "These are differences between minima. No barrier was calculated, nor any decomposition of the ligands, and each gas is the one written molecule, though some would condense or form larger ones."], "values": [{"quantity": "energy to take up the last ligand from its acid", "definition": "[the surface with 1 OH on its La atom and 1 F fewer] + H₂O → [the surface with 2 OH on its La atom and 2 F fewer] + HF", "eV": {"r²SCAN+rVV10": 0.61, "HSE06-D3(BJ)": 0.56, "rev-vdW-DF2": 0.58, "RPBE": 0.67, "ωB97M-V": 0.57}, "agreement": "The 4 methods with dispersion agree on the sign, and span 0.05 eV, or 8% of r²SCAN+rVV10's value. RPBE, without dispersion, has the same sign as r²SCAN+rVV10."}, {"quantity": "energy for the atom to leave with its ligands", "definition": "[the surface with 2 OH on its La atom and 2 F fewer] → [the surface without its La atom and 3 F] + LaF(OH)₂", "eV": {"r²SCAN+rVV10": 6.52, "HSE06-D3(BJ)": 6.11, "rev-vdW-DF2": 5.56, "RPBE": 3.17, "ωB97M-V": 6.73}, "agreement": "The 4 methods with dispersion agree on the sign, and span 1.17 eV, or 18% of r²SCAN+rVV10's value. RPBE, without dispersion, has the same sign as r²SCAN+rVV10."}, {"quantity": "energy for the atom to leave as its plain halide", "definition": "[the starting surface] → [the surface without its La atom and 3 F] + LaF₃", "eV": {"r²SCAN+rVV10": 6.3, "HSE06-D3(BJ)": 5.88, "rev-vdW-DF2": 5.32, "RPBE": 3.04, "ωB97M-V": 6.5}, "agreement": "The 4 methods with dispersion agree on the sign, and span 1.18 eV, or 19% of r²SCAN+rVV10's value. RPBE, without dispersion, has the same sign as r²SCAN+rVV10."}, {"quantity": "energy of the whole removal from this site", "definition": "[the starting surface] + 2 H₂O → [the surface without its La atom and 3 F] + LaF(OH)₂ + 2 HF", "eV": {"r²SCAN+rVV10": 7.76, "HSE06-D3(BJ)": 7.25, "rev-vdW-DF2": 6.71, "RPBE": 4.51, "ωB97M-V": 7.87}, "agreement": "The 4 methods with dispersion agree on the sign, and span 1.16 eV, or 15% of r²SCAN+rVV10's value. RPBE, without dispersion, has the same sign as r²SCAN+rVV10."}, {"quantity": "energy of the whole removal from the bulk crystal", "definition": "[one La atom's share of the bulk crystal] + 2 H₂O → LaF(OH)₂ + 2 HF", "eV": {"r²SCAN+rVV10": 6.02, "HSE06-D3(BJ)": 5.78, "rev-vdW-DF2": 5.32, "RPBE": 3.85, "ωB97M-V": 6.1}, "agreement": "The 4 methods with dispersion agree on the sign, and span 0.78 eV, or 13% of r²SCAN+rVV10's value. RPBE, without dispersion, has the same sign as r²SCAN+rVV10."}], "states": {"about": "All of these are r²SCAN+rVV10's, unless a key names another method. An atom's number is its place in the cell, and a bonded neighbour is any atom within about 1.3 times the sum of the covalent radii. A slab's gap and edges are those of the whole thin slab at its k-points, surface states and underside included, so they aren't the material's own. Where a molecule has no bound empty level, its LUMO is a state of its box. The dipole is the whole cell's, and is positive where its positive end is on top. Numbers differ from state to state. Positions are those of the reacting atom, its ligands and their bonded neighbours, or of the atoms around a vacancy, with the vacuum along +z.", "each": [{"state": "the starting surface", "formula": "La₂₇F₈₁", "bonded_neighbours_Å": {"La27": "9 F at 2.37 to 2.97"}, "bonds_that_tie_it_to_the_surface_Å": {"La27": [2.37, 2.41, 2.42, 2.43, 2.48, 2.49, 2.51, 2.59, 2.97]}, "bader_charges_e": {"La27": 2.39}, "gap_eV": {"r²SCAN+rVV10": 6.93, "HSE06-D3(BJ)": 9.03}, "band_edges_from_the_vacuum_eV": {"r²SCAN+rVV10": {"highest_filled": -8.97, "lowest_empty": -2.04}, "HSE06-D3(BJ)": {"highest_filled": -10.04, "lowest_empty": -1.01}}, "dipole_e_Å": 0.01, "positions_Å": "La27 4.07 2.27 14.47; F65 6.55 1.16 13.26; F75 4.26 2.13 12.07; F83 3.93 4.47 13.26; F84 1.91 1.52 13.26; F85 4.13 0.00 13.67; F86 2.06 3.58 15.10; F87 6.19 3.58 14.66; F98 5.65 0.96 15.67; F99 2.54 0.83 15.67"}, {"state": "the surface with 1 OH on its La atom and 1 F fewer", "formula": "La₂₇HOF₈₀", "other_starts_relaxed_by_dft_lie_higher_by_eV": [0.0, 0.0, 0.0], "bonded_neighbours_Å": {"La27": "8 F at 2.42 to 2.81, O108 2.51"}, "bonds_that_tie_it_to_the_surface_Å": {"La27": [2.42, 2.43, 2.45, 2.46, 2.48, 2.5, 2.64, 2.81]}, "ligands'_bonds_to_metal_atoms_Å": ["OH: O108–La7 2.66, O108–La19 2.77, O108–La27 2.51"], "rise_from_its_starting_place_Å": 0.0, "bader_charges_e": {"La27": 2.38, "O108": -1.29, "sum over the ligands": -0.74}, "gap_eV": {"r²SCAN+rVV10": 6.09, "HSE06-D3(BJ)": 7.78}, "dipole_e_Å": 0.22}, {"state": "the surface with 2 OH on its La atom and 2 F fewer", "formula": "La₂₇H₂O₂F₇₉", "other_starts_relaxed_by_dft_lie_higher_by_eV": [0.0, 0.11, 0.11], "bonded_neighbours_Å": {"La27": "F97 2.42, F75 2.44, F83 2.45, F85 2.47, F87 2.49, F86 2.51, F84 2.68, O107 2.52, O109 2.76"}, "bonds_that_tie_it_to_the_surface_Å": {"La27": [2.42, 2.44, 2.45, 2.47, 2.49, 2.51, 2.68]}, "ligands'_bonds_to_metal_atoms_Å": ["OH: O107–La7 2.68, O107–La19 2.75, O107–La27 2.52", "OH: O109–La5 2.67, O109–La22 2.51, O109–La27 2.76"], "rise_from_its_starting_place_Å": 0.02, "bader_charges_e": {"La27": 2.37, "O107": -1.29, "O109": -1.29, "sum over the ligands": -1.49}, "gap_eV": {"r²SCAN+rVV10": 6.07, "HSE06-D3(BJ)": 7.57}, "band_edges_from_the_vacuum_eV": {"r²SCAN+rVV10": {"highest_filled": -7.63, "lowest_empty": -1.57}, "HSE06-D3(BJ)": {"highest_filled": -8.5, "lowest_empty": -0.93}}, "dipole_e_Å": 0.37, "positions_Å": "La5 2.17 5.94 14.44; La7 6.14 -1.10 14.44; La19 8.26 2.29 14.51; La22 6.26 6.00 14.47; La27 4.05 2.42 14.49; F75 4.29 2.16 12.08; F83 3.72 4.48 13.19; F84 1.86 1.44 13.31; F85 4.20 0.09 13.70; F86 1.91 3.57 15.10; F87 6.20 3.58 14.01; F97 2.67 0.89 15.75; O107 5.97 1.29 15.66; H108 5.89 1.18 16.61; O109 4.32 4.92 15.65; H110 4.28 5.06 16.60"}, {"state": "H₂O", "formula": "H₂O", "bonded_neighbours_Å": {"H1": "O2 0.96"}, "bader_charges_e": {"H1": 0.57, "O2": -1.14}}, {"state": "HF", "formula": "HF", "bonded_neighbours_Å": {"H1": "F2 0.92"}, "bader_charges_e": {"H1": 0.72, "F2": -0.72}}, {"state": "the surface without its La atom and 3 F", "formula": "La₂₆F₇₈", "other_starts_relaxed_by_dft_lie_higher_by_eV": [0.05, 0.15], "bonded_neighbours_Å": {"F82": "La15 2.37, La26 2.47, La14 2.67", "F73": "La25 2.37, La26 2.58, La24 2.66", "F81": "La5 2.45, La24 2.46, La22 2.61", "F94": "La7 2.43, La19 2.55, La25 2.61", "F84": "La19 2.33, La22 2.37", "F83": "La7 2.31, La14 2.42", "F95": "La14 2.32, La15 2.37", "La15": "8 F at 2.37 to 2.96"}, "gap_eV": {"r²SCAN+rVV10": 6.39, "HSE06-D3(BJ)": 8.53}, "dipole_e_Å": 0.2, "positions_Å": "La15 0.14 2.26 14.46; F73 4.30 2.24 11.92; F81 4.04 4.77 13.41; F82 2.01 1.29 13.35; F83 4.10 -0.75 15.29; F84 -5.83 3.83 15.07; F94 6.53 1.07 13.49; F95 1.17 0.60 15.81"}, {"state": "LaF(OH)₂", "formula": "LaH₂O₂F", "bonded_neighbours_Å": {"La1": "F2 2.12, O3 2.14, O5 2.14"}, "bader_charges_e": {"La1": 2.21, "F2": -0.76, "O3": -1.29, "O5": -1.29}, "homo_lumo_gap_eV": {"r²SCAN+rVV10": 5.44, "HSE06-D3(BJ)": 6.06}, "positions_Å": "La1 8.57 8.64 9.06; F2 10.55 7.91 9.32; O3 7.06 7.13 9.22; H4 6.43 6.41 9.13; O5 8.35 10.01 7.43; H6 8.26 10.49 6.60"}, {"state": "LaF₃", "formula": "LaF₃", "bonded_neighbours_Å": {"La1": "F2 2.10, F3 2.10, F4 2.10"}, "bader_charges_e": {"La1": 2.24, "F4": -0.75}}]}, "run_times": ["r²SCAN+rVV10 relaxation in our DFT code, with the learned potential PET-MAD choosing the steps, 15 runs (104 to 110 atoms): 36 to 241 s each on 16 vCPUs (AMD EPYC, Intel Xeon).", "r²SCAN+rVV10 single point in our DFT code, with a search for lower electronic states, 15 runs (104 to 110 atoms): 54 to 374 s each on 16 vCPUs (AMD EPYC, Intel Xeon).", "search for low forms with the learned potential PET-MAD and D3(BJ), 7 runs (104 to 110 atoms): 1,490 to 3,701 s each on 16 vCPUs (AMD EPYC, Intel Xeon).", "search for low forms with the learned potential PET-MAD and D3(BJ) (108 atoms): 1,878 s on 32 vCPUs (AMD EPYC).", "rev-vdW-DF2 single point in our DFT code, with a search for lower electronic states, 5 runs (104 to 110 atoms): 42 to 97 s each on 16 vCPUs (AMD EPYC).", "RPBE single point in our DFT code, with a search for lower electronic states, 5 runs (104 to 110 atoms): 34 to 81 s each on 16 vCPUs (AMD EPYC).", "HSE06-D3(BJ) single point in our DFT code, with a search for lower electronic states, 4 runs (104 to 110 atoms): 15 to 17 s each on one H100.", "ωB97M-V single point in our DFT code, with a search for lower electronic states, 3 runs (104 to 108 atoms): 33 to 36 s each on one H200.", "ωB97M-V single point in our DFT code, with a search for lower electronic states, 2 runs (109 to 110 atoms): 40 to 43 s each on one H100.", "search for a molecule's low forms with the learned potential OrbMol-v2, 4 runs (2 to 6 atoms): 8 to 21 s each on 8 vCPUs (AMD EPYC).", "r²SCAN+rVV10 relaxation of a molecule in our DFT code, with the learned potential OrbMol-v2 choosing the steps, 4 runs (2 to 6 atoms): 12 to 31 s each on 16 vCPUs (AMD EPYC, Intel Xeon).", "r²SCAN+rVV10 single point of a molecule in our DFT code, with a search for lower electronic states, 4 runs (2 to 6 atoms): 30 to 76 s each on 8 vCPUs (AMD EPYC).", "rev-vdW-DF2 single point of a molecule in our DFT code, with a search for lower electronic states, 4 runs (2 to 6 atoms): 18 to 136 s each on 8 vCPUs (AMD EPYC, Intel Xeon).", "RPBE single point of a molecule in our DFT code, with a search for lower electronic states, 4 runs (2 to 6 atoms): 9 to 98 s each on 8 vCPUs (AMD EPYC, Intel Xeon).", "HSE06-D3(BJ) single point of a molecule in our DFT code, with a search for lower electronic states, 3 runs (2 to 4 atoms): 19 to 27 s each on 8 vCPUs (AMD EPYC).", "ωB97M-V single point of a molecule in our DFT code, with a search for lower electronic states, 3 runs (2 to 4 atoms): 66 to 84 s each on 8 vCPUs (AMD EPYC).", "HSE06-D3(BJ) single point of a molecule in our DFT code, with a search for lower electronic states (6 atoms): 10 s on one H100.", "ωB97M-V single point of a molecule in our DFT code, with a search for lower electronic states (6 atoms): 21 s on one H100.", "HSE06-D3(BJ) single point in our DFT code, with a search for lower electronic states (104 atoms): 16 s on one H200.", "r²SCAN+rVV10 single point of the bulk crystal in our DFT code, with a search for lower electronic states (24 atoms): 11 s on 16 vCPUs (AMD EPYC).", "rev-vdW-DF2 single point of the bulk crystal in our DFT code, with a search for lower electronic states (24 atoms): 9 s on 16 vCPUs (AMD EPYC).", "RPBE single point of the bulk crystal in our DFT code, with a search for lower electronic states (24 atoms): 9 s on 16 vCPUs (AMD EPYC).", "HSE06-D3(BJ) single point of the bulk crystal in our DFT code, with a search for lower electronic states (24 atoms): 364 s on 16 vCPUs (AMD EPYC).", "ωB97M-V single point of the bulk crystal in our DFT code, with a search for lower electronic states (24 atoms): 36 s on one H200."]}